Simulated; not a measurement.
{"formula": "C", "space_group": "Fmmm", "property": "Bader charges", "method": {"name": "r²SCAN+rVV10, with Bader's analysis of the density", "program": "our DFT code", "known_error": "In our tests on over 100 crystals, our DFT code's and VASP's mean charges of an element differed by 0.01 e in the median, and by about 0.3 e at most, in perchlorates, where our DFT code's match a calculation with all the electrons."}, "notes": ["A Bader charge is not an oxidation state: in a salt it's usually smaller, and in an alloy it also counts how the atoms share the space.", "Our own script averages the atoms' charges, and gives any maximum of the density on a bond between two like atoms of a non-metal or metalloid to those atoms.", "Electrons between the atoms, as in an electride, count as an atom's unless the density has a maximum there."], "caution": "The crystal's structure or ground state is in some doubt; see the notes after the results.", "structure": {"cell": {"a": 2.456, "b": 4.251, "c": 6.738}, "sites": [["C", "8h", 0, 0.1667, 0]], "relaxed_in": "r²SCAN+rVV10", "starting_structure": "a calculated one from the Alexandria database"}, "values": {"mean_charges_e": {"C": 0.0}, "mean_basin_volumes_Å3": {"C": 8.8}}, "ground_state": {"method": "r²SCAN+rVV10", "program": "our DFT code", "energy_above_hull_meV_per_atom": 0, "magnetic_order": "none"}, "notes_on_the_results": {"notes": ["The remaining notes are on the crystal's structure and ground state.", "The crystal's relaxation moved far from the starting structure."]}, "run_times": {"this_property": ["Our DFT code, r²SCAN+rVV10 single point with Bader charges (2 atoms, 12,000 k-points): 11 s on 4 vCPUs (AMD EPYC)."]}}